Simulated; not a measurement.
{"step": "Ru(C6H6)(chd)* → Ru(C6H6)* + chd*", "abbreviations": {"chd": "1,3-cyclohexadiene, C6H8", "C6H6": "benzene, C6H6"}, "face": "Ru(10-15)", "about": "Part of a network of reactions for the thermal atomic layer deposition of Ru on itself. The slab was cut from the crystal at rev-vdW-DF2's lattice (a = 2.711, c = 4.276 Å), and is 7.2 Å thick, with its lowest 50% of atoms held. It has narrow (0001) terraces, between steps of both close-packed sorts. In rev-vdW-DF2's tests of this slab with Cl, CO and an adatom, a finer k-mesh than the energies' moved an energy of adsorption by up to 0.01 eV (0.6%), a wider cell (where the site was the same) by 0.01 eV (0.6%), and more held layers by 0.13 eV (7.0%), where the percentages are of those energies' mean size.", "method": "Plane-wave PAW DFT in our DFT code. rev-vdW-DF2 made the structures and vibrations, from starts that learned potentials proposed, and r²SCAN+rVV10, optB88-vdW and RPBE are single points on those structures. optB88-vdW is close kin to rev-vdW-DF2, so their agreement shows little, and RPBE has no dispersion, so it binds large fragments too weakly. A star marks what is adsorbed. Each fragment is alone in its cell on a clean face, where a film that grows is crowded and rough. Energies are electronic, with no zero-point energy unless they say so. The slab is Ru100, with its lowest 50 atoms held, in a cell of 1.69 nm² by 25 Å, with a dipole correction. Its k-mesh is 2×2 shifted for structures and 2×2 shifted for energies, which are extrapolated from a Gaussian smearing of 0.2 eV. Each energy had a search for lower electronic states. rev-vdW-DF2's also tested for a magnet, and the other methods have spin only where it found one. Wavenumbers are with the slab held still, so by the reduced mass the stretch of a bond to one of its atoms is too low, by up to about half where that atom is much the lighter. Reactants and products are each at their lowest found, and apart, from runs that aren't among those timed here. For a metal complex that any cycle doses, a whole silane, H2, O2, O3 and N2O, that is only among the forms in which it lands from the gas. Free molecules and solids were relaxed in rev-vdW-DF2 too, in cells and meshes of their own, and each method has one cutoff for them and the slab. Atoms count as bonded within 1.22 times the sum of their covalent radii plus 0.1 Å, and hollows of different stacking aren't told apart.", "search": "The learned potential PET-MAD began 32 scans, and refined the lowest. Another learned potential climbed from 32 copies of the lowest tops. DFT tried 2 of the lowest paths, and a lower one may exist. Moves between sites and conformers are taken to be faster than the step. One calculator jumped between all these structures, which is the likely cause of any warning on its trajectory's energy.", "known_errors": ["Against 15 barriers of small molecules on Ru, Rh, Ir and NiAl, derived from measurements (three are those of functionals that match molecular beams, one of them RPBE), the mean absolute error was 0.41 eV (46% of the mean size) in rev-vdW-DF2, 0.50 (55%) in r²SCAN+rVV10, 0.35 (39%) in optB88-vdW and 0.16 (18%) in RPBE. On average rev-vdW-DF2 put the 7 from the gas 0.56 eV (77%) too low, the 5 splittings on the surface 0.29 eV (31%) too low and the 3 recombinations 0.28 eV (22%) too high. In rev-vdW-DF2, 29 differences between them of over 0.2 eV (0.87 on average) were 58% off, and 86% had the right sign. So rev-vdW-DF2 missed our pass mark (0.2 eV and 25%, with differences under 50% off and 85% right in sign). RPBE met it. Trends between faces are barely tested. No measured case had a halogen, a precursor or a large ligand, or was on Mo or a silicide.", "In all 26 whole reactions that were checked against tabulated enthalpies (of metal halides, carbonyls and RuO₄), all four methods put the way from the gaseous precursor to the film too far uphill, by a mean 1.6 to 1.9 eV a molecule (47% to 57% of the mean size). Their spread doesn't show this error, and how it's shared among the steps is unknown.", "A random 162 steps were searched again on PET-MAD alone, about three times as hard and from another seed. In rev-vdW-DF2 its top was over 0.1 eV lower (about 14% of a typical barrier) in 24, and that much higher in 11. Only 10 of the lower ones were converged saddles that lead to the products, and those were at most 0.5 eV lower.", "As a test of the program alone, VASP made r²SCAN+rVV10 single points on the same structures for 1099 steps of smaller fragments without spin. Its barriers differed from our DFT code's by a mean 0.004 eV (0.6% of their mean size), and by at most 0.03."], "outcome": "The top is a saddle that was converged on DFT's forces, with a negative curvature along its mode. DFT relaxations from its two sides gave the structures before and after it. Those could stop at 0.05 eV/Å, so either may be a shelf and no true minimum. It's the highest point of a path of several stages, not all of which DFT followed.", "top_above_the_reactants_eV": {"rev-vdW-DF2": 0.35, "r²SCAN+rVV10": 0.41, "optB88-vdW": 0.22, "RPBE": 0.39, "range": "0.19 eV, 55% of their mean size (0.19 eV without RPBE)"}, "top_above_the_free_molecule_eV": {"rev-vdW-DF2": -3.73, "r²SCAN+rVV10": -4.27, "optB88-vdW": -3.57, "RPBE": -0.64, "range": "3.63 eV, 119% of their mean size (0.70 eV without RPBE)", "signs": "agree"}, "reaction_energy_eV": {"rev-vdW-DF2": -2.12, "r²SCAN+rVV10": -2.17, "optB88-vdW": -2.32, "RPBE": -2.54, "range": "0.42 eV, 18% of their mean size (0.20 eV without RPBE)", "signs": "agree"}, "rates": {"about": "By transition-state theory, at kT/h over the highest in free energy of the top and the two sides, with no tunnelling, diffusion or count of equivalent paths. Where two fragments meet, a constant is per site, and is to be multiplied by both coverages. The adsorbate's atoms vibrate harmonically on a rigid slab, with imaginary modes and those under 50 cm⁻¹ raised to that, which understates the entropy of what is loosely bound.", "°C": [200, 300, 400], "forward": {"rev-vdW-DF2_zero_point_change_to_the_top_eV": -0.08, "rev-vdW-DF2_prefactor_over_the_top_at_300_°C_per_s": "4.6e+12", "log10_rate_constant_per_s": {"rev-vdW-DF2": [9.8, 10.3, 10.7], "r²SCAN+rVV10": [9.0, 9.7, 10.2], "optB88-vdW": [11.1, 11.4, 11.6], "RPBE": [9.3, 10.0, 10.4], "range": [2.1, 1.7, 1.4], "range_without_RPBE": [2.1, 1.7, 1.4]}}, "backward": {"rev-vdW-DF2_zero_point_change_to_the_top_eV": -0.17, "rev-vdW-DF2_prefactor_over_the_top_at_300_°C_per_s": "1.1e+12", "log10_rate_constant_per_s": {"rev-vdW-DF2": [-12.5, -8.2, -5.2], "r²SCAN+rVV10": [-13.8, -9.3, -6.1], "optB88-vdW": [-13.3, -8.8, -5.7], "RPBE": [-17.4, -12.2, -8.6], "range": [4.9, 4.0, 3.4], "range_without_RPBE": [1.3, 1.1, 0.9]}}, "from_the_gas": {"about": "Of an ideal gas that is trapped at every collision, and then either leaves or takes this step, on 15 sites a nm².", "collisions_per_site_and_s_at_10_Pa": [5000.0, 4600.0, 4200.0], "log10_chance_per_collision": {"rev-vdW-DF2": [0.0, 0.0, 0.0], "r²SCAN+rVV10": [0.0, 0.0, 0.0], "optB88-vdW": [0.0, 0.0, 0.0], "RPBE": [0.0, 0.0, -0.2], "range": [0.0, 0.0, 0.2], "range_without_RPBE": [0.0, 0.0, 0.0]}}}, "in_rev-vdW-DF2": {"apart": {"Ru(C6H6)(chd)*": "Ru to 5 Ru; C to 2 Ru (×2); H to 1 Ru; C to 1 Ru (×4)", "Ru(C6H6)*": "Ru to 5 Ru; C to 1 Ru (×4)", "chd*": "C to 1 Ru (×4)"}, "along_the_path": {"before": {"eV_against_the_top_on_the_structures_mesh": -0.11, "parting_Ru1–C6_Å": 2.26, "bonded": "Ru to 5 Ru; C to 2 Ru (×2); H to 1 Ru (×2); C to 1 Ru (×5)"}, "top": {"eV_against_the_top_on_the_structures_mesh": 0.0, "parting_Ru1–C6_Å": 2.94, "bonded": "Ru to 5 Ru; C to 2 Ru (×2); H to 1 Ru (×2); C to 1 Ru (×5)"}, "after": {"eV_against_the_top_on_the_structures_mesh": -0.05, "parting_Ru1–C6_Å": 3.63, "bonded": "Ru to 5 Ru; C to 2 Ru (×2); H to 1 Ru; C to 1 Ru (×5)"}}, "at_the_top": {"bonds_to_the_slab_Å": {"Ru1–Ru(s)": [2.56, 2.57, 2.6, 2.73, 2.76], "C2–Ru(s)": [2.2, 2.32], "H3–Ru(s)": [1.89], "C14–Ru(s)": [2.2], "C16–Ru(s)": [2.2], "C18–Ru(s)": [2.27, 2.45], "H19–Ru(s)": [1.98], "C20–Ru(s)": [2.27], "C22–Ru(s)": [2.14], "C24–Ru(s)": [2.32]}, "own_bonds_Å": {"C2–H3": 1.17, "C2–C4": 1.46, "C4–C6": 1.36, "C6–C8": 1.49, "Ru1–H10": 1.95, "C8–C11": 1.52, "C2–C14": 1.45, "C11–C14": 1.51, "C16–C18": 1.48, "C18–H19": 1.15, "C18–C20": 1.48, "C20–C22": 1.43, "C22–C24": 1.45, "Ru1–C26": 2.18, "C16–C26": 1.47, "C24–C26": 1.47}, "bader_charge_e": -0.8, "bader_charges_e": {"Ru1": 0.12, "C2": -0.22, "C4": -0.02, "C6": -0.07, "C8": 0.02, "C11": 0.06, "C14": -0.12, "C16": -0.12, "C18": -0.17, "C20": -0.12, "C22": -0.12, "C24": -0.13, "C26": -0.11}, "work_function_eV": {"clean": 4.87, "with_it": 4.05}, "d_band_centre_of_the_bonded_atoms_when_clean_eV": -1.45, "largest_move_of_a_slab_atom_Å": 0.14, "wavenumbers_cm-1": "65i 70 95 110 117 130 143 150 165 186 209 238 248 276 308 315 356 365 432 503 518 526 532 535 563 612 679 702 712 744 798 807 810 834 848 876 883 894 904 919 952 966 974 995 1028 1064 1090 1108 1129 1150 1167 1213 1217 1227 1244 1258 1261 1281 1311 1313 1343 1348 1375 1400 1411 1425 1548 2222 2432 2532 2710 2873 2896 2911 2961 2970 2999 3010 3051 3069 3089", "structure_Å": "Ru1 0.00 0.00 0.66; C2 3.22 -1.58 1.69; H3 4.18 -2.26 1.72; C4 2.04 -2.22 2.27; H5 1.90 -3.29 2.10; C6 1.10 -1.50 2.93; H7 0.20 -1.99 3.32; C8 1.31 -0.04 3.17; H9 0.72 0.33 4.03; H10 0.93 0.56 2.28; C11 2.77 0.38 3.20; H12 3.24 0.00 4.13; H13 2.85 1.48 3.23; C14 3.51 -0.19 2.01; H15 4.56 0.09 1.96; C16 -2.34 2.18 1.11; H17 -3.14 1.74 1.73; C18 -2.54 3.60 0.75; H19 -3.60 3.94 1.02; C20 -1.59 4.60 1.28; H21 -2.01 5.57 1.59; C22 -0.37 4.15 1.87; H23 0.18 4.80 2.55; C24 0.03 2.75 1.77; H25 0.83 2.49 2.47; C26 -1.00 1.73 1.53; H27 -1.09 0.92 2.30; Ru(s) -0.59 1.25 -1.51; Ru(s) 0.75 -1.20 -1.52; Ru(s) -1.90 -1.08 -0.67; Ru(s) 1.35 2.26 -0.06; Ru(s) 2.67 -0.12 -0.02; Ru(s) 4.01 -2.50 -0.14; Ru(s) -3.18 1.32 -0.73; Ru(s) -1.91 3.60 -1.43; Ru(s) -4.48 3.73 -0.74; Ru(s) 0.21 4.72 -0.12"}}, "notes": ["Whatever has over nine atoms other than H is in a wider cell than the rest. Each energy is taken against its own cell's clean slab."], "doubts": ["Some of these results are doubtful; see the notes after them."], "notes_on_the_results": {"doubts": ["Ru(C6H6)(chd)* has a ring that lies on the slab, and holds its Ru by only one carbon, so it's well on the way to splitting."]}, "run_times": ["a search for a fragment's poses with the learned potential PET-MAD (127 atoms): 1,795 s on 16 vCPUs (AMD EPYC).", "a search for a step's saddles with the learned potential PET-MAD (127 atoms): 2,947 s on 16 vCPUs (AMD EPYC).", "rev-vdW-DF2 search for a saddle and its ends in our DFT code, with the learned potential PET-MAD choosing the steps (127 atoms): 13,797 s on 16 vCPUs (AMD EPYC).", "rev-vdW-DF2 relaxation of a slab in our DFT code (100 atoms): 60 s on 16 vCPUs (AMD EPYC).", "rev-vdW-DF2 single point on a slab in our DFT code, with a search for lower electronic states, 3 runs (100 to 127 atoms): 44 to 919 s each on 16 vCPUs (AMD EPYC).", "r²SCAN+rVV10 single point on a slab in our DFT code, with a search for lower electronic states, 2 runs (100 to 127 atoms): 226 to 311 s each on 16 vCPUs (AMD EPYC).", "optB88-vdW single point on a slab in our DFT code, with a search for lower electronic states, 2 runs (100 to 127 atoms): 54 to 346 s each on 16 vCPUs (AMD EPYC, Intel Xeon).", "RPBE single point on a slab in our DFT code, with a search for lower electronic states, 2 runs (100 to 127 atoms): 59 to 128 s each on 16 vCPUs (Intel Xeon).", "searches for saddles and their ends with a learned potential, and not DFT (127 atoms): 75 s on one shared H100.", "rev-vdW-DF2 force constants of an adsorbate by finite differences in our DFT code, 5 runs (127 atoms): 1,099 to 4,260 s each on 16 vCPUs (AMD EPYC, Intel Xeon)."]}